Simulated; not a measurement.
{"formula": "ZnWO4", "space_group": "P2/c", "property": "point defect", "of": {"defect": "Cr on Zn's site"}, "method": {"name": "HSE06 supercell at one k-point, with the atoms held where r²SCAN left them after a search in PBEsol, and corrected for its size", "program": "VASP 6.6.1, with our DFT code for the band gap and the permittivities, and pydefect 0.10.1 for the correction", "known_error": "Twelve levels of V to Ni in five semiconductors, none an oxide or halide, lay 0.2 eV too near the valence band on average and up to 0.75."}, "notes": ["Charges from +4 to −2 were calculated, in a supercell of 96 atoms whose images lie 11.0 Å apart. There, at one mean-value k-point, away from Γ, VASP relaxed 38 defect structures with PBEsol, and then, with r²SCAN, the best at each charge that the defect held. A relaxation stops, often at its first step in the second functional, once it is predicted to gain under 4 meV more in the first or 8 meV in the second, and that gain is counted. One that runs out of steps may have up to 50 meV left. The size correction (after Kumagai and Oba) uses a static permittivity of 14 to 22 by axis.", "VASP then ran HSE06 on six of the defect's structures and on the perfect cell, with the atoms held. Those are the states that were stable in r²SCAN or might become so, and the hybrid hasn't tested any other charge. The valence-band top is the perfect cell's highest level, moved by r²SCAN's step from its k-point to the true top, and the gap of 4.4 eV is HSE06's by our DFT code. These values leave out spin–orbit coupling, which hardly changes the ground state's gap.", "Only the nearest neighbours are listed, so longer bonds may be left out.", "The remaining notes are on the crystal's structure and ground state.", "In a wide-gap oxide of Ti, V, Nb, Ta, Mo or W, the gap in r²SCAN is typically 0 to 15% below the measured edge of absorption, by our tests."], "caution": "Some of these results are doubtful; see the notes after them.", "values": {"host_band_gap_eV": 4.39, "stable_charges": [3, 2, 1, 0, -1], "transition_levels": [{"charges": "+3/+2", "above_valence_band_eV": 0.28, "below_conduction_band_eV": 4.11}, {"charges": "+2/+1", "above_valence_band_eV": 0.75, "below_conduction_band_eV": 3.64}, {"charges": "+1/0", "above_valence_band_eV": 3.82, "below_conduction_band_eV": 0.56}, {"charges": "0/-1", "above_valence_band_eV": 4.33, "below_conduction_band_eV": 0.05}]}, "structure": {"cell": {"a": 4.675, "b": 5.725, "c": 4.912, "beta": 90.56}, "sites": [["Zn", "2e", 0, 0.1795, 0.25], ["W", "2f", 0.5, 0.683, 0.25], ["O", "4g", 0.2438, 0.124, 0.5969], ["O", "4g", 0.2832, 0.394, 0.0635]], "relaxed_in": "r²SCAN", "starting_structure": "a measured one from the Crystallography Open Database"}, "ground_state": {"method": "r²SCAN", "program": "our DFT code", "energy_above_hull_meV_per_atom": 0, "magnetic_order": "none"}, "notes_on_the_results": {"notes": ["As the Fermi level rises through the gap, the defect's charge goes from +3 to +2, then +1, then 0, then −1. (+3/+2) lies 0.28 eV above the valence-band top and 4.11 eV below the conduction-band bottom. (+2/+1) lies 0.75 eV above the valence-band top and 3.64 eV below the conduction-band bottom. (+1/0) lies 3.82 eV above the valence-band top and 0.56 eV below the conduction-band bottom. (0/−1) lies 4.33 eV above the valence-band top and 0.05 eV below the conduction-band bottom.", "Counting from the valence-band top, the study from r²SCAN's energies, in the same gap, has (+4/+3) at 0.48 eV; (+3/+2) at 0.86 eV; (+2/+1) at 1.26 eV; (+1/0) at 3.73 eV; (0/−1) at 4.08 eV. Not all of that study's levels are settled.", "At a charge of +3, with one unpaired electron and 79% of the atoms' spin on one Cr, it has 6 O at 1.72 to 2.07 Å, where Zn had 6 O at 2.03 to 2.21 Å. At a charge of +2, with two unpaired electrons and 87% of the atoms' spin on one Cr, it has 6 O at 1.85 to 2.04 Å, where Zn had 6 O at 2.03 to 2.21 Å. At a charge of +1, with three unpaired electrons and 94% of the atoms' spin on one Cr, it has 6 O at 1.97 to 2.02 Å, where Zn had 6 O at 2.03 to 2.21 Å. At a charge of 0, with four unpaired electrons and 78% of the atoms' spin on one Cr, it has 6 O at 1.98 to 2.07 Å, where Zn had 6 O at 2.03 to 2.21 Å. At a charge of −1, with five unpaired electrons and 61% of the atoms' spin on one Cr, it has 6 O at 2.01 to 2.07 Å, where Zn had 6 O at 2.03 to 2.21 Å.", "At a charge of +4, HSE06 leaves a force of 1.8 eV/Å, net of any in the perfect cell, on an atom of a localised state that misses being stable by 0.26 eV, so that state might gain up to some tenths of an eV by relaxing.", "At a charge of +2 at least one starting structure didn't settle, or rearranged the whole cell, and is left out. Where Cr has a partly filled d or f shell, its levels are less sure, since its structures and spins are r²SCAN's, and a hybrid too can misplace such a shell. That near the valence-band top, and at so high a charge, (+3/+2) may not lie in the gap at all, given the error of the correction for the cell's size.", "The level (0/−1) lies so near the conduction-band bottom that the charge −1 may not be stable. In such a compound of W, HSE06's gap may be too wide as well as too narrow, and the levels' depths err with it.", "The remaining notes are on the crystal's structure and ground state.", "Learned potentials relaxed some other structures of this formula and put them higher, and DFT didn't calculate them, so one may still be lower."]}, "run_times": {"this_property": ["Our DFT code, r²SCAN single point (12 atoms, 72 k-points): 9 s on 4 vCPUs (Intel Xeon Platinum 8259CL).", "Our DFT code, HSE06 single point with band energies (12 atoms, 48 k-points, bands at 5 k-points): 36 s on 16 vCPUs (AMD EPYC).", "Our DFT code, r²SCAN single point with band energies (12 atoms, 160 k-points, bands at 4 k-points): 10 s on 4 vCPUs (Intel Xeon 6975P-C).", "Our DFT code, r²SCAN DFPT Γ-point phonons, permittivity and Born charges with their ground state (12 atoms, 72 k-points, further k-points of its own for the field's response): 55 s on 4 vCPUs (Intel Xeon 6975P-C).", "pydefect, finite-size charge corrections, 39 runs: 2 to 3 s each on 4 vCPUs, summing to 90 s.", "Its runs, timed or not, include those on the perfect crystal, and the semilocal search for the defect's structures."]}}